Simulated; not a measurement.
{"series": "the step X–H → bare X + H on a nearby anion (X is the site's own atom), at the dangling bonds in a stack of amorphous HfO₂ on monolayer MoS₂", "what_changes": "the site", "about": "These values are gathered from the members' own records, and the series may have further members that aren't given here. A pair of members is compared in the methods that have both. The methods disagree on it if two put it in opposite orders, each by more than any stated margin, and it's otherwise too close to tell if one is within that margin. Signs are counted likewise. A percentage is null where the mean size is within the margin. Agreement between methods doesn't show that they're right.", "quantities": [{"quantity": "the barrier from the start, in eV", "methods_and_checks": ["Plane-wave PAW DFT, with waves that fade out about a cutoff of 510 eV and end at 561, the one k-point (¼, ¼, ¼) and 0.01 eV of Gaussian smearing. A learned potential proposed each route, and r²SCAN and HSE06 each relaxed its ends and its elastic band, unless a member's note says otherwise. The other hybrids are single points on HSE06's path, and the other functionals on r²SCAN's. Each member has its own lowest route, so the partner atoms can differ, as well as what the series changes. A route has a start and an end. Each is this route's own local minimum, with the reactants or the products side by side, and their lowest form can lie well under it. In this stack r²SCAN has rVV10 and HSE06 has D3(BJ), and the others have no dispersion. Against 10 measured activation energies of H₂'s reaction with dangling bonds and of the H's loss, with zero-point terms, HSE06 was 0.35 eV off on average (16% of their size). That missed our marks, but beat predicting no change between like cases. The others' mean misses were: HISS 0.36 eV (17%), r²SCAN 0.39 eV (18%). At the Si and Ge of a channel, its barriers counted from H₂ in the gas were on average 0.33 eV too low (21%), and its energies to free an H atom 0.48 eV too high (18%). Some of the measured barriers count from H₂ dissolved in the oxide, which could move that first error by 0.1 eV (6%) either way. Those are all in Si, SiGe, SiC or SiO₂, and no other material's, passivant's or step's energy was checked."], "members": [{"member": "a dangling bond on O, backed by three Hf, at H191, 1.8 Å into the amorphous HfO₂ from interface 1, monolayer MoS₂ under amorphous HfO₂", "HSE06": 0.68, "HISS": 0.71, "r²SCAN": 0.69, "RPBE": 0.77}, {"member": "a dangling bond on O, backed by three Hf, at H196, 1.4 Å into the amorphous HfO₂ from interface 2, monolayer MoS₂ over amorphous HfO₂", "HSE06": 0.27, "HISS": 0.35, "r²SCAN": 0.36, "RPBE": 0.32}, {"member": "a dangling bond on O, backed by two Hf, at H192, 1.2 Å into the amorphous HfO₂ from interface 1, monolayer MoS₂ under amorphous HfO₂", "HSE06": 0.94, "HISS": 1.02, "r²SCAN": 0.93, "RPBE": 0.88}, {"member": "a dangling bond on O, backed by two Hf, at H193, 1.2 Å into the amorphous HfO₂ from interface 1, monolayer MoS₂ under amorphous HfO₂", "note": "In r²SCAN another route's end, with the products placed otherwise, lies 0.46 eV under this one's, so the barrier from there is that much higher. The two paths differ in whether Hf52–O143 changes, so some of the functionals' spread may come from that.", "HSE06": 0.85, "HISS": 0.97, "r²SCAN": 0.8, "RPBE": 0.74}], "agreement": {"margin": 0.05, "all methods": {"on_each_member's_sign": {"agree": 4, "disagree": 0}, "on_each_pair's_order": {"agree": 4, "disagree": 0, "too_close_to_tell": 2}}, "HISS against HSE06": {"on_each_member's_sign": {"agree": 4, "disagree": 0}, "on_each_pair's_order": {"agree": 5, "disagree": 0, "too_close_to_tell": 1}, "mean_difference": 0.0775, "mean_absolute_difference_as_percent_of_the_mean_size": 11.3, "mean_absolute_difference_in_changes_between_members_as_percent_of_their_mean_size": 12.4}, "r²SCAN against HSE06": {"on_each_member's_sign": {"agree": 4, "disagree": 0}, "on_each_pair's_order": {"agree": 6, "disagree": 0}, "mean_difference": 0.01, "mean_absolute_difference_as_percent_of_the_mean_size": 5.8, "mean_absolute_difference_in_changes_between_members_as_percent_of_their_mean_size": 20.2}, "RPBE against HSE06": {"on_each_member's_sign": {"agree": 4, "disagree": 0}, "on_each_pair's_order": {"agree": 5, "disagree": 0, "too_close_to_tell": 1}, "mean_difference": -0.0075, "mean_absolute_difference_as_percent_of_the_mean_size": 11.3, "mean_absolute_difference_in_changes_between_members_as_percent_of_their_mean_size": 32.6}}}, {"quantity": "the reverse barrier, in eV", "methods_and_checks": ["Plane-wave PAW DFT, with waves that fade out about a cutoff of 510 eV and end at 561, the one k-point (¼, ¼, ¼) and 0.01 eV of Gaussian smearing. A learned potential proposed each route, and r²SCAN and HSE06 each relaxed its ends and its elastic band, unless a member's note says otherwise. The other hybrids are single points on HSE06's path, and the other functionals on r²SCAN's. Each member has its own lowest route, so the partner atoms can differ, as well as what the series changes. A route has a start and an end. Each is this route's own local minimum, with the reactants or the products side by side, and their lowest form can lie well under it. In this stack r²SCAN has rVV10 and HSE06 has D3(BJ), and the others have no dispersion. Against 10 measured activation energies of H₂'s reaction with dangling bonds and of the H's loss, with zero-point terms, HSE06 was 0.35 eV off on average (16% of their size). That missed our marks, but beat predicting no change between like cases. The others' mean misses were: HISS 0.36 eV (17%), r²SCAN 0.39 eV (18%). At the Si and Ge of a channel, its barriers counted from H₂ in the gas were on average 0.33 eV too low (21%), and its energies to free an H atom 0.48 eV too high (18%). Some of the measured barriers count from H₂ dissolved in the oxide, which could move that first error by 0.1 eV (6%) either way. Those are all in Si, SiGe, SiC or SiO₂, and no other material's, passivant's or step's energy was checked."], "members": [{"member": "a dangling bond on O, backed by three Hf, at H191, 1.8 Å into the amorphous HfO₂ from interface 1, monolayer MoS₂ under amorphous HfO₂", "HSE06": 1.1, "HISS": 1.19, "r²SCAN": 1.12, "RPBE": 1.17}, {"member": "a dangling bond on O, backed by three Hf, at H196, 1.4 Å into the amorphous HfO₂ from interface 2, monolayer MoS₂ over amorphous HfO₂", "HSE06": 0.4, "HISS": 0.46, "r²SCAN": 0.39, "RPBE": 0.34}, {"member": "a dangling bond on O, backed by two Hf, at H192, 1.2 Å into the amorphous HfO₂ from interface 1, monolayer MoS₂ under amorphous HfO₂", "HSE06": 0.16, "HISS": 0.2, "r²SCAN": 0.16, "RPBE": 0.15}, {"member": "a dangling bond on O, backed by two Hf, at H193, 1.2 Å into the amorphous HfO₂ from interface 1, monolayer MoS₂ under amorphous HfO₂", "note": "In r²SCAN another route's end, with the products placed otherwise, lies 0.46 eV under this one's, so the barrier from there is that much higher. The two paths differ in whether Hf52–O143 changes, so some of the functionals' spread may come from that.", "HSE06": 0.29, "HISS": 0.32, "r²SCAN": 0.28, "RPBE": 0.3}], "agreement": {"margin": 0.05, "all methods": {"on_each_member's_sign": {"agree": 4, "disagree": 0}, "on_each_pair's_order": {"agree": 5, "disagree": 0, "too_close_to_tell": 1}}, "HISS against HSE06": {"on_each_member's_sign": {"agree": 4, "disagree": 0}, "on_each_pair's_order": {"agree": 6, "disagree": 0}, "mean_difference": 0.055, "mean_absolute_difference_as_percent_of_the_mean_size": 11.3, "mean_absolute_difference_in_changes_between_members_as_percent_of_their_mean_size": 6.8}, "r²SCAN against HSE06": {"on_each_member's_sign": {"agree": 4, "disagree": 0}, "on_each_pair's_order": {"agree": 6, "disagree": 0}, "mean_difference": 0.0, "mean_absolute_difference_as_percent_of_the_mean_size": 2.1, "mean_absolute_difference_in_changes_between_members_as_percent_of_their_mean_size": 3.4}, "RPBE against HSE06": {"on_each_member's_sign": {"agree": 4, "disagree": 0}, "on_each_pair's_order": {"agree": 5, "disagree": 0, "too_close_to_tell": 1}, "mean_difference": 0.0025, "mean_absolute_difference_as_percent_of_the_mean_size": 7.7, "mean_absolute_difference_in_changes_between_members_as_percent_of_their_mean_size": 14.0}}}, {"quantity": "the reaction energy, in eV", "methods_and_checks": ["Plane-wave PAW DFT, with waves that fade out about a cutoff of 510 eV and end at 561, the one k-point (¼, ¼, ¼) and 0.01 eV of Gaussian smearing. A learned potential proposed each route, and r²SCAN and HSE06 each relaxed its ends and its elastic band, unless a member's note says otherwise. The other hybrids are single points on HSE06's path, and the other functionals on r²SCAN's. Each member has its own lowest route, so the partner atoms can differ, as well as what the series changes. A route has a start and an end. Each is this route's own local minimum, with the reactants or the products side by side, and their lowest form can lie well under it. In this stack r²SCAN has rVV10 and HSE06 has D3(BJ), and the others have no dispersion. Against 10 measured activation energies of H₂'s reaction with dangling bonds and of the H's loss, with zero-point terms, HSE06 was 0.35 eV off on average (16% of their size). That missed our marks, but beat predicting no change between like cases. The others' mean misses were: HISS 0.36 eV (17%), r²SCAN 0.39 eV (18%). At the Si and Ge of a channel, its barriers counted from H₂ in the gas were on average 0.33 eV too low (21%), and its energies to free an H atom 0.48 eV too high (18%). Some of the measured barriers count from H₂ dissolved in the oxide, which could move that first error by 0.1 eV (6%) either way. Those are all in Si, SiGe, SiC or SiO₂, and no other material's, passivant's or step's energy was checked."], "members": [{"member": "a dangling bond on O, backed by three Hf, at H191, 1.8 Å into the amorphous HfO₂ from interface 1, monolayer MoS₂ under amorphous HfO₂", "HSE06": -0.42, "HISS": -0.48, "r²SCAN": -0.43, "RPBE": -0.4}, {"member": "a dangling bond on O, backed by three Hf, at H196, 1.4 Å into the amorphous HfO₂ from interface 2, monolayer MoS₂ over amorphous HfO₂", "HSE06": -0.13, "HISS": -0.12, "r²SCAN": -0.03, "RPBE": -0.02}, {"member": "a dangling bond on O, backed by two Hf, at H192, 1.2 Å into the amorphous HfO₂ from interface 1, monolayer MoS₂ under amorphous HfO₂", "HSE06": 0.78, "HISS": 0.82, "r²SCAN": 0.77, "RPBE": 0.73}, {"member": "a dangling bond on O, backed by two Hf, at H193, 1.2 Å into the amorphous HfO₂ from interface 1, monolayer MoS₂ under amorphous HfO₂", "note": "In r²SCAN another route's end, with the products placed otherwise, lies 0.46 eV under this one's, so the barrier from there is that much higher. The two paths differ in whether Hf52–O143 changes, so some of the functionals' spread may come from that.", "HSE06": 0.56, "HISS": 0.65, "r²SCAN": 0.52, "RPBE": 0.44}], "agreement": {"margin": 0.05, "all methods": {"on_each_member's_sign": {"agree": 3, "disagree": 0, "too_close_to_tell": 1}, "on_each_pair's_order": {"agree": 6, "disagree": 0}}, "HISS against HSE06": {"on_each_member's_sign": {"agree": 4, "disagree": 0}, "on_each_pair's_order": {"agree": 6, "disagree": 0}, "mean_difference": 0.02, "mean_absolute_difference_as_percent_of_the_mean_size": 10.6, "mean_absolute_difference_in_changes_between_members_as_percent_of_their_mean_size": 11.2}, "r²SCAN against HSE06": {"on_each_member's_sign": {"agree": 3, "disagree": 0, "too_close_to_tell": 1}, "on_each_pair's_order": {"agree": 6, "disagree": 0}, "mean_difference": 0.01, "mean_absolute_difference_as_percent_of_the_mean_size": 8.5, "mean_absolute_difference_in_changes_between_members_as_percent_of_their_mean_size": 9.8}, "RPBE against HSE06": {"on_each_member's_sign": {"agree": 3, "disagree": 0, "too_close_to_tell": 1}, "on_each_pair's_order": {"agree": 6, "disagree": 0}, "mean_difference": -0.01, "mean_absolute_difference_as_percent_of_the_mean_size": 15.9, "mean_absolute_difference_in_changes_between_members_as_percent_of_their_mean_size": 17.7}}}, {"quantity": "the top's height over the separated reactants, with the site neutral, any molecule in the gas and any carrier at the band edge of monolayer MoS₂, in eV", "methods_and_checks": ["Plane-wave PAW DFT, with waves that fade out about a cutoff of 510 eV and end at 561, the one k-point (¼, ¼, ¼) and 0.01 eV of Gaussian smearing. A learned potential proposed each route, and r²SCAN and HSE06 each relaxed its ends and its elastic band, unless a member's note says otherwise. The other hybrids are single points on HSE06's path, and the other functionals on r²SCAN's. Each member has its own lowest route, so the partner atoms can differ, as well as what the series changes. A route has a start and an end. Each is this route's own local minimum, with the reactants or the products side by side, and their lowest form can lie well under it. In this stack r²SCAN has rVV10 and HSE06 has D3(BJ), and the others have no dispersion. Against 10 measured activation energies of H₂'s reaction with dangling bonds and of the H's loss, with zero-point terms, HSE06 was 0.35 eV off on average (16% of their size). That missed our marks, but beat predicting no change between like cases. The others' mean misses were: HISS 0.36 eV (17%), r²SCAN 0.39 eV (18%). At the Si and Ge of a channel, its barriers counted from H₂ in the gas were on average 0.33 eV too low (21%), and its energies to free an H atom 0.48 eV too high (18%). Some of the measured barriers count from H₂ dissolved in the oxide, which could move that first error by 0.1 eV (6%) either way. Those are all in Si, SiGe, SiC or SiO₂, and no other material's, passivant's or step's energy was checked."], "members": [{"member": "a dangling bond on O, backed by three Hf, at H191, 1.8 Å into the amorphous HfO₂ from interface 1, monolayer MoS₂ under amorphous HfO₂", "HSE06": 0.68, "HISS": 0.71, "r²SCAN": 0.69, "RPBE": 0.77}, {"member": "a dangling bond on O, backed by three Hf, at H196, 1.4 Å into the amorphous HfO₂ from interface 2, monolayer MoS₂ over amorphous HfO₂", "HSE06": 0.27, "HISS": 0.35, "r²SCAN": 0.36, "RPBE": 0.32}, {"member": "a dangling bond on O, backed by two Hf, at H192, 1.2 Å into the amorphous HfO₂ from interface 1, monolayer MoS₂ under amorphous HfO₂", "HSE06": 0.94, "HISS": 1.02, "r²SCAN": 0.93, "RPBE": 0.88}, {"member": "a dangling bond on O, backed by two Hf, at H193, 1.2 Å into the amorphous HfO₂ from interface 1, monolayer MoS₂ under amorphous HfO₂", "note": "In r²SCAN another route's end, with the products placed otherwise, lies 0.46 eV under this one's, so the barrier from there is that much higher. The two paths differ in whether Hf52–O143 changes, so some of the functionals' spread may come from that.", "HSE06": 0.85, "HISS": 0.97, "r²SCAN": 0.8, "RPBE": 0.74}], "agreement": {"margin": 0.05, "all methods": {"on_each_member's_sign": {"agree": 4, "disagree": 0}, "on_each_pair's_order": {"agree": 4, "disagree": 0, "too_close_to_tell": 2}}, "HISS against HSE06": {"on_each_member's_sign": {"agree": 4, "disagree": 0}, "on_each_pair's_order": {"agree": 5, "disagree": 0, "too_close_to_tell": 1}, "mean_difference": 0.0775, "mean_absolute_difference_as_percent_of_the_mean_size": 11.3, "mean_absolute_difference_in_changes_between_members_as_percent_of_their_mean_size": 12.4}, "r²SCAN against HSE06": {"on_each_member's_sign": {"agree": 4, "disagree": 0}, "on_each_pair's_order": {"agree": 6, "disagree": 0}, "mean_difference": 0.01, "mean_absolute_difference_as_percent_of_the_mean_size": 5.8, "mean_absolute_difference_in_changes_between_members_as_percent_of_their_mean_size": 20.2}, "RPBE against HSE06": {"on_each_member's_sign": {"agree": 4, "disagree": 0}, "on_each_pair's_order": {"agree": 5, "disagree": 0, "too_close_to_tell": 1}, "mean_difference": -0.0075, "mean_absolute_difference_as_percent_of_the_mean_size": 11.3, "mean_absolute_difference_in_changes_between_members_as_percent_of_their_mean_size": 32.6}}}]}